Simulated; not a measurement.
{"material": "amorphous Zn₄₆Ge₂₉Sn₂₅ oxide", "nominal_atomic_percent": {"Ge": 11.42, "O": 60.63, "Sn": 9.84, "Zn": 18.11}, "how_its_cells_were_made": "The learned potential PET-MAD-S 1.6 cooled 6 melts of about 100 atoms (starting temperature 3200 to 3900 K) at 70 to 86 K/ps, with its pressure corrected to DFT's, to 45% of their starting temperature, and then to 300 K in a few ps. VASP, in r²SCAN+rVV10 without spin, then relaxed each glass's atoms and volume at 0 K. Springs kept the hot anions from pairing. So fast a quench leaves more disorder than a real glass has, and the composition may really crystallise or unmix.", "cell": "Number 4 of 6. One cell's values scatter about the glass's.", "atoms_in_the_cell": {"Ge": 12, "O": 63, "Sn": 10, "Zn": 19}, "structure": {"method": "A learned potential's quench, last relaxed in r²SCAN+rVV10 by our DFT code.", "cubic_cell_side_angstrom": 10.859, "positions_angstrom": {"Ge": [[5.06, 10.18, 4.91], [9.77, 6.96, 8.34], [2.54, 1.7, 1.01], [8.96, 2.59, 6.78], [9.9, 8.72, 5.72], [0.77, 6.49, 2.97], [1.16, 4.74, 8.77], [2.19, 2.18, 6.95], [8.54, 3.34, 2.73], [6.11, 3.17, 7.87], [5.23, 3.04, 2.05], [4.48, 8.75, 10.2]], "O": [[6.96, 3.01, 1.68], [6.27, 6.19, 2.69], [4.54, 1.49, 1.52], [10.51, 5.34, 8.03], [1.26, 1.55, 5.56], [2.39, 10.85, 0.76], [9.96, 6.87, 2.3], [9.8, 7.0, 10.21], [2.2, 7.59, 3.0], [0.33, 8.09, 8.52], [5.93, 0.48, 3.91], [4.63, 10.59, 9.59], [9.9, 1.61, 7.92], [9.98, 7.13, 6.42], [7.74, 9.5, 3.51], [10.09, 3.54, 5.87], [8.31, 1.18, 6.01], [0.1, 3.94, 10.14], [7.83, 7.98, 1.2], [1.27, 3.03, 8.16], [5.21, 6.85, 7.51], [2.68, 0.6, 7.55], [7.92, 4.21, 4.1], [5.12, 3.44, 3.74], [8.33, 9.26, 6.37], [0.02, 10.04, 6.36], [5.64, 9.62, 6.5], [5.82, 4.21, 6.23], [0.93, 5.71, 4.47], [2.29, 2.98, 2.18], [2.54, 8.62, 6.03], [5.52, 1.74, 7.03], [8.78, 1.56, 2.92], [8.99, 9.64, 9.28], [2.2, 5.78, 7.43], [4.38, 9.2, 1.17], [0.62, 0.06, 9.48], [7.03, 5.42, 10.62], [8.87, 1.92, 10.52], [6.99, 6.96, 5.11], [7.86, 3.54, 7.78], [3.75, 0.4, 5.27], [1.83, 10.41, 3.48], [10.41, 3.57, 3.05], [1.28, 5.6, 1.53], [4.56, 4.24, 0.99], [4.28, 6.96, 10.7], [3.28, 3.33, 6.24], [0.58, 1.83, 0.76], [6.1, 8.4, 9.52], [2.39, 5.12, 9.94], [9.93, 9.99, 1.11], [4.25, 5.9, 4.94], [2.95, 8.76, 9.28], [7.98, 6.94, 8.17], [6.16, 2.57, 9.6], [9.09, 4.33, 1.22], [10.44, 8.66, 4.08], [2.96, 2.11, 10.21], [4.72, 8.82, 3.88], [6.93, 10.79, 0.73], [1.26, 8.32, 0.61], [4.88, 4.4, 8.53]], "Sn": [[10.68, 1.92, 9.73], [8.61, 6.21, 0.72], [0.54, 3.77, 1.32], [4.07, 5.23, 6.83], [2.44, 9.31, 1.97], [9.24, 8.77, 2.49], [1.84, 10.41, 5.47], [6.8, 7.92, 6.84], [6.17, 5.16, 4.44], [10.74, 9.19, 10.21]], "Zn": [[3.29, 7.49, 4.64], [4.76, 2.29, 5.27], [2.58, 0.03, 9.52], [5.35, 6.0, 1.08], [9.2, 10.67, 7.61], [3.89, 3.79, 10.09], [7.52, 9.28, 10.47], [6.07, 6.36, 9.23], [10.6, 5.38, 5.89], [8.69, 0.75, 1.14], [6.49, 7.96, 3.42], [7.62, 3.42, 10.6], [0.29, 2.66, 4.44], [5.7, 1.01, 10.52], [5.57, 10.57, 2.08], [7.86, 0.52, 4.29], [2.31, 6.72, 0.1], [2.16, 7.81, 7.77], [4.74, 0.12, 7.71]]}}, "density": {"method": "The volume that VASP's r²SCAN+rVV10 gave after the learned potential's quench.", "known_error": "It was 4% from the measured density (root mean square) in 45 oxide glasses and dense films.", "g_per_cm3": 5.59}, "thermal_conductivity": {"method": "Calculated by the harmonic theory of Allen and Feldman, in r²SCAN+rVV10 without spin, by our plane-wave PAW DFT code. That relaxed the cell's atoms again at its volume, to 0.003 eV/Å, and found its force constants by perturbation theory, at 500 eV and Γ. They were interpolated to 4×4×4 wavevectors, with the long-ranged forces of the Born charges. A mode's diffusivity sums its couplings to the others by the heat flux, and we gave that sum's delta function a Gaussian's standard deviation of 0.99 meV, which is four spacings of the lower half of the modes. The modes have Bose–Einstein statistics, and the structure is frozen at every temperature. Anharmonicity, the long free paths of sound waves, any electrons' heat and a film's interfaces are left out.", "known_error": "It usually reads low, and it failed its check on films. For about 55 bulk oxide glasses at room temperature, it gave a median 0.8 of the measured value, and 0.65 to 1.1 for eight in ten. About a quarter of those were measured as diffusivities, which we multiplied by our own heat capacities. For 19 oxide and nitride films the median was 0.8 too, but that range was 0.5 to 1.6, and it predicted the changes between one laboratory's films no better than assuming none. In–Zn and In–Ga–Zn oxides read 0.45 to 0.75, and no oxide of Hf or Zr could be checked. Other temperatures are nearly unchecked, and the cold values can be much lower still, as Si₃N₄'s was at 100 K.", "at_300_k_w_per_m_k": 0.757, "along_x_y_and_z_at_300_k_w_per_m_k": [0.696, 0.778, 0.798], "by_temperature_w_per_m_k": {"100 K": 0.441, "150 K": 0.572, "200 K": 0.658, "250 K": 0.716, "300 K": 0.757, "400 K": 0.808, "500 K": 0.836, "600 K": 0.852}}, "dielectric_response": {"method": "Perturbation theory in r²SCAN+rVV10 by our DFT code, on a shifted 2×2×2 mesh, with the ions' part from the harmonic modes at Γ. One soft mode can dominate that part in a cell.", "known_error": "These weren't themselves checked against measurements. In 356 oxide cells both constants were a median 2% above those of a method in VASP, whose static constant erred by about 25% against measured oxides. That one was 1.6 to 1.8 times too high for five of nine films with much La or Zr, and only 0.4 to 0.6 of the four highest measured constants, those of Nb₂O₅, SrTa₂O₆, LaLuO₃ and a bismuth borate.", "electronic_dielectric_constant": 3.85, "static_dielectric_constant": 13.5, "mean_born_charges_e": {"Ge": 3.51, "O": -1.96, "Sn": 3.97, "Zn": 2.19}}, "run_times": ["r²SCAN+rVV10 relaxation, perturbation theory with a field and Allen–Feldman sums in our DFT code (104 atoms): 728 s on 16 vCPUs (AMD EPYC)."]}